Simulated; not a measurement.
{"formula": "BS", "space_group": "R-3m", "property": "Seebeck coefficient against doping and temperature", "of": {"carriers": "holes"}, "method": {"name": "Boltzmann equation at a constant relaxation time, on r²SCAN's bands with spin–orbit coupling and without rVV10", "program": "The DFT code and BoltzTraP2 26.3.1"}, "notes": ["BoltzTraP2 interpolated the bands from 595 k-points that symmetry leaves distinct, and misses further points near the edges by about 1 meV.", "Each mass is that of one parabolic band with as many holes and the same conductivity or Seebeck coefficient.", "The values without an axis are for grains of all orientations side by side.", "While one sign of carrier conducts, the coefficient depends on how the relaxation time changes with energy, and not on its length. The second set of values has scattering in proportion to the density of states, which in doped crystals missed measurements by more, nearly always falling short, and sometimes had the wrong sign.", "The highest power factor is sought among the dopings of 10¹⁷ to 10²¹ per cm³ that give the coefficient the carriers' own sign, and leave the Fermi level within 0.5 eV of the gap.", "Doping only moves the Fermi level in the static crystal's bands, which is crude at 10²¹ per cm³. Phonon drag and polarons are left out, and whether the crystal can be so doped or so heated isn't calculated.", "The remaining notes are on the crystal's structure and ground state.", "The gap in r²SCAN+rVV10 is typically 20 to 30% too narrow, by our tests."], "caution": "Some of these results are doubtful; see the notes after them.", "structure": {"cell": {"a": 3.05, "c": 20.446}, "sites": [["B", "6c", 0, 0, 0.0415], ["S", "6c", 0, 0, 0.251]], "relaxed_in": "r²SCAN+rVV10", "starting_structure": "a calculated one from the Open Quantum Materials Database"}, "values": {"net_doping_per_cm3": [1e+18, 1e+19, 1e+20, 1e+21], "seebeck_coefficient_microvolt_per_K": {"300 K": [480, 284, 111, 25], "600 K": [566, 368, 180, 50], "900 K": [616, 418, 226, 73]}, "seebeck_coefficient_with_scattering_by_density_of_states_microvolt_per_K": {"300 K": [435, 242, 82, 14], "600 K": [523, 326, 143, 28], "900 K": [572, 375, 185, 44]}, "seebeck_coefficient_by_axis_microvolt_per_K": {"a": {"300 K": [486, 291, 117, 29], "600 K": [575, 378, 189, 58], "900 K": [628, 431, 238, 84]}, "c": {"300 K": [478, 282, 109, 23], "600 K": [562, 365, 177, 46], "900 K": [612, 414, 221, 68]}}, "conductivity_over_relaxation_time_1e18_per_ohm_m_s": {"300 K": [0.047, 0.47, 4.6, 40], "600 K": [0.045, 0.45, 4.5, 39], "900 K": [0.044, 0.44, 4.3, 39]}, "conductivity_over_relaxation_time_by_axis_1e18_per_ohm_m_s": {"a": {"300 K": [0.017, 0.17, 1.7, 18], "600 K": [0.017, 0.17, 1.7, 18], "900 K": [0.018, 0.18, 1.8, 18]}, "c": {"300 K": [0.11, 1.1, 10, 82], "600 K": [0.1, 1.0, 9.9, 81], "900 K": [0.097, 0.96, 9.4, 79]}}, "fermi_level_below_the_valence_band_top_eV": {"300 K": [-0.08, -0.02, 0.08, 0.39], "600 K": [-0.21, -0.09, 0.05, 0.39], "900 K": [-0.37, -0.19, 0.01, 0.38]}, "conductivity_mass_in_electron_masses": {"300 K": [0.6, 0.61, 0.62, 0.71], "600 K": [0.62, 0.62, 0.63, 0.72], "900 K": [0.64, 0.64, 0.65, 0.73]}, "seebeck_mass_in_electron_masses": {"300 K": [0.9, 0.9, 0.88, 0.84], "600 K": [0.88, 0.88, 0.87, 0.84], "900 K": [0.86, 0.86, 0.86, 0.84]}, "highest_power_factor_over_relaxation_time_1e10_W_per_m_K2_s": {"300 K": 5.8, "600 K": 15, "900 K": 26}, "doping_at_that_power_factor_per_cm3": {"300 K": 7e+19, "600 K": 2e+20, "900 K": 3e+20}, "seebeck_coefficient_at_that_power_factor_microvolt_per_K": {"300 K": 138, "600 K": 144, "900 K": 145}, "gap_of_these_bands_eV": 2.26}, "ground_state": {"method": "r²SCAN+rVV10", "program": "dft", "energy_above_hull_meV_per_atom": 0, "magnetic_order": "none"}, "notes_on_the_results": {"notes": ["The bands have a gap of 2.26 eV, against a gap of 2.26 eV without spin–orbit coupling.", "Within 0.3 eV of their top, the valence bands have maxima at the zone-boundary point k = (0, 0, 1.5) (one valley). Here k is in the reciprocal axes of the conventional cell. Valleys with a barrier of under 15 meV between them count as one."], "on_the_method": {"known_error": "In our only tests with gaps over 1 eV in r²SCAN, on three oxides and TiCoSb, whose gaps reach 2.2 eV, it fell short of all 14 measured coefficients, typically by a third."}}, "run_times": {"this_property": ["r²SCAN single point, 2 runs (4 atoms): 2 s (200 k-points) and 3 s (722 k-points) on 4 vCPUs (Intel Xeon 6975P-C).", "r²SCAN single point with band energies, 2 runs (4 atoms, 200 k-points): 5 s (bands at 34 k-points) and 12 s (bands at 105 k-points) on 4 vCPUs (Intel Xeon).", "r²SCAN+SOC single point with band energies, 2 runs (4 atoms, 200 k-points): 6 s (bands at 42 k-points) and 8 s (bands at 80 k-points) on 4 vCPUs (AMD EPYC).", "r²SCAN+SOC single point with band energies, 2 runs (4 atoms, 200 k-points): 6 s (bands at 257 k-points) and 7 s (bands at 256 k-points) on 16 vCPUs (AMD EPYC).", "BoltzTraP2, band interpolation and Boltzmann transport (4 atoms, 4 bands, 595 irreducible k-points): 39 s on 4 vCPUs (Intel Xeon).", "BoltzTraP2, band interpolation and search for valleys (4 atoms, 4 bands, 595 irreducible k-points): 38 s on 4 vCPUs (Intel Xeon).", "Together these used 11 vCPU-minutes."]}}